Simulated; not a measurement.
{"formula": "SrAu2Si2", "space_group": "P4/nmm", "property": "orbital make-up of the electronic states", "method": {"name": "r²SCAN, with Löwdin's projections of the states", "program": "our DFT code", "known_error": "In our tests on 61 crystals, our DFT code and VASP agreed within 0.05 eV on a centre and 1 point on a share nine times in ten, but another choice of orbitals often changes a share by 10 to 60% of itself, and typically moves a centre by 0.1 eV, or by 0.3 for an early metal's d and 0.7 for a metal's p."}, "notes": ["Our DFT code projects the states on free atoms' orbitals, made orthogonal by Löwdin's method, and our own script averages over energy, so counts and shares are approximate.", "A shell's centre is the mean energy of the middle 80% of its filled states, over all its element's atoms, and its marks are the means around their 10% and 90% points. Its count includes its share of the bonds, so a formally empty shell has one too.", "Energies are from the Fermi level, and states are counted down to −12 eV, or −17 for Si 3p. A shell may have gaps between its marks, so its centre is a mean and needn't be a level. Weight in a distant band can pull a mark far out, and the centre too.", "Densities of states are of both spins, and are converged to about 5%, except beside narrow peaks and in dips. Those at the Fermi level are averaged over about 0.1 eV, so beside a steep edge they take in its tail.", "The rest of the states lies in shells that aren't named, such as most elements' outer s, or in no orbital, as between the atoms. Most metals' empty p shells aren't projected on, so their neighbours' counts and shares take in part of that weight.", "The empty d shell of Sr is projected on for the shares, and not for the counts.", "The d shell of Sr is wide enough to take in part of the neighbours' states, so its weight at the Fermi level can be too high.", "These states are calculated without spin–orbit coupling, which would split Au 5d."], "caution": "The crystal's structure or ground state is in some doubt; see the notes after the results.", "values": {"filled_shells": {"Au 5d": {"electrons_per_atom": 9.6, "centre_eV": -5.56, "lower_mark_eV": -7.0, "upper_mark_eV": -3.6}, "Si 3p": {"electrons_per_atom": 3.2, "centre_eV": -3.46, "lower_mark_eV": -7.1, "upper_mark_eV": -0.6}}, "states_at_the_fermi_level_per_eV_per_atom": 0.37, "mean_states_per_eV_per_atom_in_ranges_from_the_fermi_level": {"−1.5 to 0 eV": 0.42, "−0.3 to 0 eV": 0.39, "0 to 0.3 eV": 0.36, "0 to 1.5 eV": 0.28}, "shares_at_the_fermi_level_percent": {"Si 3p": 48, "Sr 4d": 17, "Au 5d": 14, "the rest": 20}, "states_at_the_fermi_level_per_eV_per_atom_of_its_element": {"Sr 4d": 0.32, "Au 5d": 0.13, "Si 3p": 0.44}}, "structure": {"origin_choice": 2, "cell": {"a": 4.394, "c": 10.329}, "sites": [["Sr", "2c", 0.25, 0.25, 0.2506], ["Au", "2a", 0.75, 0.25, 0], ["Au", "2c", 0.25, 0.25, 0.6254], ["Si", "2b", 0.75, 0.25, 0.5], ["Si", "2c", 0.25, 0.25, 0.8684]], "relaxed_in": "r²SCAN", "starting_structure": "a calculated one from the Alexandria database"}, "ground_state": {"method": "r²SCAN", "program": "our DFT code", "energy_above_hull_meV_per_atom": 36, "magnetic_order": "none"}, "notes_on_the_results": {"notes": ["Within 1.5 eV of the Fermi level the density of states, per eV and atom and averaged over about 0.1 eV, is highest (0.50) at −1.30 eV. Within 1.5 eV of the Fermi level it is lowest (0.22) at +1.30 eV.", "The remaining notes are on the crystal's structure and ground state.", "Another structure of this formula, a measured one (COD 7209413) in space group I4/mmm, lies 29 meV per atom below the crystal."]}, "run_times": {"this_property": ["Our DFT code, r²SCAN single point with density of states, 2 runs (10 atoms, 256 k-points, 1,575-point k-mesh for the density of states): 25 to 30 s each on 16 vCPUs (Intel Xeon).", "Of these, the runs added for the analysis of the shells (methods run: r²SCAN) used 6.7 vCPU-minutes.", "Of these, the runs added for the analysis of the Fermi level (methods run: r²SCAN) used 8.0 vCPU-minutes.", "A calculation may also rest on runs that weren't added for it."]}}